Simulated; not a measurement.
{"subject": "Diffusion of one W adatom on monolayer WSe₂", "series": ["Adatoms on monolayer WSe₂, in which the adatom changes", "W adatoms on free-standing monolayers, in which the monolayer changes"], "substrate": "The cell has W₁₆Se₃₂ and one adatom, in 13.20 × 13.20 Å at 60°, and is 18.8 Å high. The sheet is free-standing, with no atom held, and its unstrained r²SCAN+rVV10 lattice constant is 3.299 Å. The clean slab was relaxed in each semilocal method, also from one random shake, which found nothing lower by over 0.02 eV.", "method": {"r²SCAN+rVV10": "Plane-wave PAW in the DFT code, with a cutoff of 450 eV (the middle of a smooth one), 2 × 2 k-points centred on Γ, Gaussian smearing of 0.01 eV extrapolated to zero, and a dipole correction. Spin is collinear, with a free moment. Each site and saddle is converged to 0.03 eV/Å on DFT's own forces, and each saddle's DFT curvature along its path is negative or nearly zero, unless a doubt says otherwise. Forces had an SCF tolerance of 1e-6 eV an atom, which is looser than the default. Each energy had the default, and the program's search for lower electronic states.", "rev-vdW-DF2": "Converged in the same way at its own lattice constant (+0.2%), with a cutoff of 420 eV. Its points began at r²SCAN+rVV10's, and it had no search of its own for other sites or paths.", "PBEsol": "Converged in the same way at its own lattice constant (-0.9%), with a cutoff of 420 eV. Its points began at r²SCAN+rVV10's, and it had no search of its own for other sites or paths.", "HSE06+D3(BJ)": "Single points on r²SCAN+rVV10's structures, at 420 eV, with the search for lower electronic states. D3 has its published weights, under which its coefficients can jump along a path, so the barriers are HSE06's without it. Only each route's highest saddle was repeated.", "search": "The learned potential PET-MAD-S v1.6.0 and then PET-OMat-S v1.0.0, corrected to this case's 18 r²SCAN+rVV10 points, proposed the structures. From 6 unlike places it found 2 sites and traced 2 paths between sites. Exchange with the surface's atoms isn't covered. Every energy here is DFT's, but which sites a saddle joins, and the stability of each point in other directions, rest on that corrected potential.", "left_out": "The energies have no zero-point or thermal part, and no spin–orbit coupling. The cell is neutral, and the surface has no defects but those named."}, "known_errors": ["Against 87 measured barriers on flat faces, mostly of metals, r²SCAN+rVV10's median error is 26% (0.08 eV), more often too high than too low, which misses our mark of 20%. Between cases that share an adatom or a substrate and differ by over 0.1 eV, it has the right order in 169 of 186 pairs, with a mean error of 47% of the mean difference. The measurements have errors too, and those of different laboratories sometimes differ severalfold. Only 9 of them aren't on metals (Ge(001), Si(001), TiO2(110), graphene), and there the median error is 31% (0.09 eV), or 26% in PBEsol.", "Against 26 measured adsorption energies of metal atoms, nearly all on metals, r²SCAN+rVV10's median error is 26% (0.53 eV; always guessing the measured median gives 15%), and it binds too strongly in 21. That misses our mark of 10%.", "A harder search from other starts, begun on another potential, was made for 10 random cases of this sort. It changed 1 of 8 barriers by over 0.03 eV (+0.03 eV), and 1 more had a value in only one of the searches. Rearranged structures are only met by chance, and it met one over 0.1 eV below the usual search's lowest in none of those cases. In one its lowest site was 0.4 eV (15%) higher.", "In 5 random cases on sheets, a wider cell changed barriers by a mean of 0.01 eV (2% of their mean size) and at most 0.02 eV, and adsorption energies by a mean of 0.03 eV (1% of their mean size) and at most 0.08 eV. In 1 case the larger cell gave no barrier."], "meanings": "An adsorption energy is from the clean slab and the free atom, and is negative where the atom binds. A barrier for hopping is the highest saddle on the lowest route that was found from the adatom's lowest site to a copy of it, less that site's energy. A structure counts as rearranged, and not as a site, if an atom of the slab has left its place, or if the adatom lies over 2 Å below where it would touch the slab from above (by covalent radii).", "doubts": ["Some of these results are doubtful; see the notes after them."], "energies_eV": {"barrier for hopping, in the easiest direction": {"r²SCAN+rVV10": 0.236, "HSE06": 0.126}, "adsorption energy": {"r²SCAN+rVV10": -1.177, "HSE06+D3(BJ)": -1.387}, "adsorption energy in the rearranged structure": {"r²SCAN+rVV10": -3.949}}, "agreement_between_methods": ["The barrier for hopping spans 0.328 eV among these 4 methods, or 117% of their mean size.", "The adsorption energy spans 0.367 eV among these 4 methods, or 27% of their mean size.", "They agree on the sign of each energy that more than one of them gives."], "rates_per_second": {"about": "At 25, 100, 250 and 400 °C, for crossing one copy of that saddle from the site that its barrier counts from, by transition-state theory with no tunnelling or recrossing. Every method takes r²SCAN+rVV10's prefactors, which treat the adatom alone, on a held slab, as a quantum harmonic oscillator. The prefactors haven't been checked against measurements, and an error of 0.1 eV in a barrier changes a rate 49-fold at 25 °C and 5.6-fold at 400 °C.", "hopping, in the easiest direction": {"prefactor": "4.7e12, 4.6e12, 4.6e12, 4.6e12 (from vibrations of 2.3, 2.3 and 2.3 THz at the site, and 1.4 and 1.9 THz across the saddle)", "note": "The barrier is under 3 kT from 250 °C in HSE06. The motion is then no longer by separate hops, and the rate is only a scale.", "r²SCAN+rVV10": "4.8e8, 3.0e9, 2.5e10, 7.9e10", "rev-vdW-DF2": "2.7e7, 3.0e8, 4.8e9, 2.2e10", "PBEsol": "9.9e4, 3.4e6, 2.0e8, 1.8e9", "HSE06": "3.5e10, 9.2e10, 2.8e11, 5.3e11", "fastest_over_slowest": "3.5e5, 2.7e4, 1.4e3, 2.9e2"}}, "routes_in_r²SCAN+rVV10": {"barrier for hopping, in the easiest direction": "Routes of this height span the whole plane. On the corrected potential one of them has 2 moves, of 1.9 and 1.9 Å, and advances by (-1.6, -2.8) Å."}, "sites_and_saddles_in_r²SCAN+rVV10": {"lowest site": {"place": "the site above W", "nearest_neighbours_A": "3 Se at 2.58, 1 W at 3.29", "height_over_the_clean_slab's_outermost_atom_A": 1.69, "most_displaced_atom_of_the_slab": "Se, by 0.11 Å", "adatom's_Bader_charge_e": 0.42, "adatom's_Hirshfeld_moment_muB": 4.33, "cell's_moment_muB": 6.0, "highest_filled_and_lowest_empty_level_at_the_sampled_k_points_from_the_vacuum_eV": {"r²SCAN+rVV10": [-4.69, -3.78], "HSE06+D3(BJ)": [-4.76, -3.57]}, "atoms_around_the_adatom_A": "W 0.00 0.00 0.00; Se 0.00 -1.99 -1.63; Se -1.73 1.00 -1.63; Se 1.73 1.00 -1.63; W 0.00 0.00 -3.29; Se -3.31 -1.91 -1.68; Se 3.31 -1.91 -1.68; Se 0.00 3.83 -1.68"}, "saddle of the hop": {"energy_over_the_lowest_site_eV": 0.236, "place": "0.7 Å from a hexagon's centre", "nearest_neighbours_A": "2 Se at 2.72", "height_over_the_clean_slab's_outermost_atom_A": 2.16, "most_displaced_atom_of_the_slab": "Se, by 0.02 Å", "adatom's_Bader_charge_e": 0.29, "adatom's_Hirshfeld_moment_muB": 4.98, "cell's_moment_muB": 6.0, "highest_filled_and_lowest_empty_level_at_the_sampled_k_points_from_the_vacuum_eV": {"r²SCAN+rVV10": [-4.47, -3.55], "HSE06+D3(BJ)": [-4.69, -3.36]}, "adatom's_rough_share_of_the_motion_along_the_path": 0.97, "atoms_around_the_adatom_A": "W 0.00 0.00 0.00; Se -0.64 1.54 -2.14; Se 1.02 -1.33 -2.14; Se -2.27 -1.31 -2.15; Se 2.67 1.54 -2.15; W 1.02 0.59 -3.82"}, "other site 1": {"energy_over_the_lowest_site_eV": 0.184, "place": "a hexagon's centre", "nearest_neighbours_A": "3 Se at 2.77", "height_over_the_clean_slab's_outermost_atom_A": 2.03, "most_displaced_atom_of_the_slab": "Se, by 0.03 Å", "adatom's_Bader_charge_e": 0.33, "adatom's_Hirshfeld_moment_muB": 4.83, "cell's_moment_muB": 6.0, "highest_filled_and_lowest_empty_level_at_the_sampled_k_points_from_the_vacuum_eV": {"r²SCAN+rVV10": [-4.6, -3.57]}, "atoms_around_the_adatom_A": "W 0.00 0.00 0.00; Se 1.65 -0.95 -2.00; Se 0.00 1.91 -2.00; Se -1.65 -0.95 -2.00; W 1.65 0.95 -3.68; W 0.00 -1.91 -3.68; W -1.65 0.95 -3.68"}, "rearranged structure": {"energy_over_the_lowest_site_eV": -2.772, "nearest_neighbours_A": "1 Se at 2.30, 3 W at 2.56", "height_over_the_clean_slab's_outermost_atom_A": -0.32, "most_displaced_atom_of_the_slab": "Se, by 1.97 Å, with its neighbours 1 W at 2.30 Å", "adatom's_Bader_charge_e": 0.78, "adatom's_Hirshfeld_moment_muB": 0.0, "highest_filled_and_lowest_empty_level_at_the_sampled_k_points_from_the_vacuum_eV": {"r²SCAN+rVV10": [-5.68, -4.31]}, "atoms_around_the_adatom_A": "W 0.00 0.00 0.00; Se 0.00 -0.01 2.30; W -0.01 2.13 -1.41; W 1.84 -1.07 -1.41; W -1.85 -1.07 -1.41; Se 0.00 0.00 -2.84; Se 1.65 2.88 0.31; Se 3.32 -0.02 0.31; Se -1.66 2.88 0.31; Se -3.33 -0.01 0.31; Se 1.67 -2.88 0.31; Se -1.67 -2.88 0.31; W 3.27 1.89 -1.37; W -3.28 1.89 -1.37; W 0.00 -3.79 -1.37"}}, "clean_surface": {"band_edges_on_a_Γ_centred_3x3_mesh_from_the_vacuum_eV": {"r²SCAN+rVV10": [-5.35, -3.64], "HSE06+D3(BJ)": [-5.48, -3.44]}, "the_same_at_the_k_points_of_the_adatom's_runs,_which_can_miss_the_edges": {"r²SCAN+rVV10": [-5.51, -3.41], "HSE06+D3(BJ)": [-5.66, -3.18]}}, "free_atom": {"moment_muB": {"r²SCAN+rVV10": 6.0, "rev-vdW-DF2": 6.0, "PBEsol": 6.0, "HSE06+D3(BJ)": 6.0}, "note": "Each is that method's lowest state, while the real atom has 4 unpaired electrons (by ASE's table)."}, "notes_on_the_results": {"doubts": ["The search met a structure in which the atom has gone beneath the surface, or displaced or reacted with its atoms, and which is 2.77 eV lower in r²SCAN+rVV10. So any barriers are those of a metastable adatom, and the barrier to that structure, which wasn't calculated, may be lower."]}, "run_times": ["r²SCAN+rVV10 scan of a sheet's lattice constant in the DFT code (3 atoms): 15 s on 8 vCPUs (AMD EPYC).", "r²SCAN+rVV10 relaxation of a clean slab (48 atoms): 190 s on 16 vCPUs (AMD EPYC).", "search for sites and paths on the learned potential PET-MAD-S v1.6.0 (49 atoms): 182 s on 8 vCPUs (AMD EPYC).", "r²SCAN+rVV10 single points that steer the search in the DFT code, 4 runs (49 atoms): 186 to 405 s each on 16 vCPUs (Intel Xeon, Intel Xeon 6975P-C).", "search for sites and paths on the learned potential PET-OMat-S v1.0.0, corrected to the DFT points so far, 3 runs (49 atoms): 93 to 96 s each on 8 vCPUs (AMD EPYC, Intel Xeon).", "r²SCAN+rVV10 points that settle a minimum, and its search for lower states, in the DFT code, 3 runs (49 atoms): 481 to 813 s each on 16 vCPUs (AMD EPYC 9755, Intel Xeon, Intel Xeon 6975P-C).", "r²SCAN+rVV10 points that settle a saddle, and its search for lower states, in the DFT code (49 atoms): 415 s on 16 vCPUs (AMD EPYC).", "r²SCAN+rVV10 single point of a clean slab, with the search for lower states, in the DFT code (48 atoms): 168 s on 16 vCPUs (AMD EPYC).", "r²SCAN+rVV10 states of a free atom in the DFT code (1 atoms): 31 s on 8 vCPUs (AMD EPYC).", "r²SCAN+rVV10 single point of a clean slab, for its band edges, in the DFT code (48 atoms): 8 s on one H200.", "r²SCAN+rVV10 single points for the adatom's vibrations in the DFT code, 2 runs (49 atoms): 355 to 424 s each on 16 vCPUs (Intel Xeon, Intel Xeon 6975P-C).", "rev-vdW-DF2 scan of a sheet's lattice constant in the DFT code (3 atoms): 22 s on 8 vCPUs (AMD EPYC).", "rev-vdW-DF2 relaxation of a clean slab, 2 runs (48 atoms): 28 to 226 s each on 16 vCPUs (Intel Xeon).", "rev-vdW-DF2 single point of a clean slab, with the search for lower states, in the DFT code (48 atoms): 161 s on 16 vCPUs (Intel Xeon).", "rev-vdW-DF2 states of a free atom in the DFT code (1 atoms): 30 s on 8 vCPUs (AMD EPYC).", "rev-vdW-DF2 points that settle a minimum, and its search for lower states, in the DFT code, 2 runs (49 atoms): 185 to 232 s each on 16 vCPUs (AMD EPYC, Intel Xeon).", "rev-vdW-DF2 points that settle a saddle, and its search for lower states, in the DFT code (49 atoms): 232 s on 16 vCPUs (Intel Xeon 6975P-C).", "PBEsol scan of a sheet's lattice constant in the DFT code (3 atoms): 18 s on 8 vCPUs (AMD EPYC).", "PBEsol relaxation of a clean slab, 2 runs (48 atoms): 20 to 72 s each on 16 vCPUs (AMD EPYC, Intel Xeon).", "PBEsol single point of a clean slab, with the search for lower states, in the DFT code (48 atoms): 121 s on 16 vCPUs (Intel Xeon).", "PBEsol states of a free atom in the DFT code (1 atoms): 13 s on 8 vCPUs (AMD EPYC).", "PBEsol points that settle a minimum, and its search for lower states, in the DFT code, 2 runs (49 atoms): 184 to 212 s each on 16 vCPUs (Intel Xeon 6975P-C).", "PBEsol points that settle a saddle, and its search for lower states, in the DFT code (49 atoms): 560 s on 16 vCPUs (Intel Xeon).", "HSE06+D3(BJ) single point of a clean slab, with the search for lower states, in the DFT code (48 atoms): 1,375 s on 32 vCPUs (AMD EPYC 9755).", "HSE06+D3(BJ) states of a free atom in the DFT code (1 atoms): 27 s on 8 vCPUs (AMD EPYC).", "HSE06+D3(BJ) single point of a clean slab, for its band edges, in the DFT code (48 atoms): 103 s on 32 vCPUs (AMD EPYC 9755).", "HSE06+D3(BJ) single points, with the search for lower states, in the DFT code (49 atoms): 3,061 s on 32 vCPUs (AMD EPYC 9755)."]}